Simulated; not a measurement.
{"formula": "K3SrNi2F9", "space_group": "P-3m1", "property": "effective masses", "method": {"name": "r²SCAN+U without spin–orbit coupling or phonons, as the bare bands' conductivity masses, averaged over each edge's carriers at 300 K", "program": "The DFT code and BoltzTraP2 26.3.1"}, "notes": ["A carrier's mass is the harmonic mean over directions.", "The distance to the next band is the least at one k-point, among the states within 0.1 eV of the edge.", "The moments are held in their order, which a real crystal may have lost at 300 K. Another order, even of nearly the same energy, can halve or double a heavy mass.", "Values are capped at 50 mₑ. A heavier mass is only rough, and the interpolation's noise can make it far too light.", "These masses can depend strongly on the U, and with the same U two codes differed by a quarter in one of our tests. Real carriers in such a crystal may hop as small polarons, which are left out.", "The remaining notes are on the crystal's structure and ground state.", "In our tests on five chlorides and bromides, the gap in r²SCAN with a U was up to 1.5 eV too narrow. We have tested no fluoride, whose gap may be several eV too narrow.", "r²SCAN+U can choose the wrong magnetic order, or give one to a crystal that really has none."], "caution": "Some of these results are doubtful; see the notes after them.", "values": {"electron_mass_mₑ": 22, "electron_masses_by_direction_mₑ": {"in the ab plane": 16, "along c": "over 50"}, "electron_density_of_states_mass_mₑ": 20, "effective_density_of_conduction_states_at_300_K_per_cm3": 2.2e+21, "conduction_bottom_at": "K", "distance_to_the_next_conduction_band_of_its_spin_eV": 0.06, "hole_mass_mₑ": "over 50", "hole_masses_by_direction_mₑ": {"in the ab plane": 42, "along c": "over 50"}, "hole_density_of_states_mass_mₑ": 45, "effective_density_of_valence_states_at_300_K_per_cm3": 7.5e+21, "valence_top_at": "L", "distance_to_the_next_valence_band_of_its_spin_eV": 0.0}, "structure": {"cell": {"a": 5.852, "c": 7.716}, "sites": [["K", "1a", 0, 0, 0], ["K", "2d", "1/3", "2/3", 0.2771], ["Sr", "1b", 0, 0, 0.5], ["Ni", "2d", "1/3", "2/3", 0.8483], ["F", "3e", 0.5, 0, 0], ["F", "6i", 0.1743, 0.8257, 0.7009]], "relaxed_in": "r²SCAN+U (U = 2.4 eV on Ni)", "starting_structure": "a calculated one from the Alexandria database"}, "ground_state": {"method": "r²SCAN+U", "program": "dft", "energy_above_hull_meV_per_atom": 58, "magnetic_order": "antiferromagnetic"}, "notes_on_the_results": {"notes": ["Electrons, whose edge lies at K: 16.3 mₑ in the ab plane and 65 along c, with a harmonic mean of 21.7. Their density-of-states mass, with all bands and valleys, is 19.6 mₑ. At the edge's own wavevector, the next band of its spin lies 0.16 eV higher. Among the states within 0.1 eV of the edge, that vertical distance falls to about 0.06 eV.", "Holes, whose edge lies at L: 42.1 mₑ in the ab plane and 1200 along c, with a harmonic mean of 62. Their density-of-states mass, with all bands and valleys, is 44.5 mₑ. At the edge's own wavevector, the next band of its spin lies 0.02 eV lower. Among the states within 0.1 eV of the edge, that vertical distance falls to zero.", "HSE06 puts the conduction bottom at Γ, so the electrons' masses may differ from these.", "A check of the slopes at some points suggests that the interpolation makes the holes about 8% too heavy."], "on_the_method": {"known_error": "We have no test on magnets or on bands as narrow as its electrons' and holes', whose masses depend strongly on the functional and the U, and whose real carriers often hop as small polarons."}}, "run_times": {"this_property": ["r²SCAN+U single point with band energies, 4 runs (15 atoms, 240 k-points, spin-polarised): from 11 s (bands at 38 k-points) to 1.9 min (bands at 320 k-points) on 16 vCPUs, summing to 3.5 min.", "BoltzTraP2, band interpolation and Boltzmann transport (15 atoms, 16 bands, 98 irreducible k-points): 5 s on 4 vCPUs (AMD EPYC).", "Together these used 57 vCPU-minutes."]}}